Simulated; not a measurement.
{"formula": "W2SeS3", "space_group": "Pm", "property": "point defect", "of": {"defect": "F on Se's site"}, "method": {"name": "HSE06 supercell at one k-point, with the atoms held where r²SCAN+rVV10 left them after a search in PBEsol, and corrected for its size", "program": "VASP 6.6.1, with our DFT code for the band gap and the permittivities, our DFT code for the step to the valence-band top, and pydefect 0.10.1 for the correction", "known_error": "Twenty donors' levels were 0.13 eV from measured ones on average, but the eight deeper than 0.1 eV were 0.3 off and the worst 1.2. Any check of this hybrid's levels against measurement, here or in the notes, used r²SCAN's step from the supercell's highest filled level to the valence-band top. None was repeated with the hybrid's own step, which is used here. That step is calculated in our DFT code, and is taken to be the same in VASP."}, "notes": ["Charges from +1 to −1 were calculated, in a supercell of 48 atoms whose images lie 9.7 Å apart. There, at one mean-value k-point, away from Γ, VASP relaxed nine defect structures with PBEsol, and then, with r²SCAN+rVV10, the best at each charge that the defect held. A relaxation stops, often at its first step in the second functional, once it is predicted to gain under 4 meV more in the first or 8 meV in the second, and that gain is counted. One that runs out of steps may have up to 50 meV left. The size correction (after Kumagai and Oba) uses a static permittivity of 5.7 to 13.7 by axis.", "Only the nearest neighbours are listed, so longer bonds may be left out.", "The remaining notes are on the crystal's structure and ground state.", "The gap in r²SCAN+rVV10 is typically 20 to 30% too narrow, by our tests.", "With spin–orbit coupling a gap in r²SCAN+rVV10 is usually too narrow, so it needn't be nearer the real one than the gap without."], "caution": "The crystal's structure or ground state is in some doubt; see the notes after the results.", "structure": {"cell": {"a": 5.544, "b": 3.204, "c": 7.343, "beta": 120.31}, "sites": [["W", "1a", 0, 0, 0], ["W", "1b", 0.4943, 0.5, 0.9994], ["Se", "1a", 0.8442, 0, 0.2696], ["S", "1a", 0.5032, 0, 0.758], ["S", "1b", -0.0016, 0.5, 0.7539], ["S", "1b", 0.3274, 0.5, 0.2443]], "relaxed_in": "r²SCAN+rVV10", "starting_structure": "a calculated one from the Open Quantum Materials Database"}, "values": {"host_band_gap_eV": 1.54, "stable_charges": [1, 0, -1], "transition_levels": [{"charges": "+1/0", "above_valence_band_eV": 0.73, "below_conduction_band_eV": 0.8}, {"charges": "0/-1", "above_valence_band_eV": 1.32, "below_conduction_band_eV": 0.22}]}, "ground_state": {"method": "r²SCAN+rVV10", "program": "our DFT code", "energy_above_hull_meV_per_atom": 3, "magnetic_order": "none"}, "notes_on_the_results": {"notes": ["VASP then ran HSE06 on four of the defect's structures and on the perfect cell, with the atoms held. Those are the states that were stable in r²SCAN or might become so, and the hybrid hasn't tested any other charge. The valence-band top is the perfect cell's highest level, moved by HSE06's own step from its k-point to the true top, and the gap of 1.5 eV is HSE06's by our DFT code. These values leave out spin–orbit coupling, which narrows the ground state's gap by 0.13 eV. The step from the perfect cell's highest filled level to the valence-band top is 0.48 eV, by two HSE06 runs in our DFT code on r²SCAN+rVV10's structures: the perfect supercell at its one k-point, and the crystal's own cell on a k-mesh. Having only one k-point shifts that level, usually downwards through the exact exchange, and counting the step from it cancels that error.", "As the Fermi level rises through the gap, the defect's charge goes from +1 to 0, then −1. (+1/0) lies 0.73 eV above the valence-band top and 0.80 eV below the conduction-band bottom. (0/−1) lies 1.32 eV above the valence-band top and 0.22 eV below the conduction-band bottom.", "Counting from the valence-band top, the study from r²SCAN+rVV10's energies, in the same gap, has (+1/0) at 0.78 eV; (0/−1) at 1.23 eV.", "At a charge of +1, it has 3 W at 2.22 Å, where Se had 3 W at 2.53 Å, and lies 0.5 Å off the site. At a charge of 0, with one unpaired electron and 71% of the atoms' spin on one W, it has 3 W at 2.15 to 2.70 Å, where Se had 3 W at 2.53 Å, and lies 0.5 Å off the site. At a charge of −1, it has 2 W at 2.16 to 2.23 Å, where Se had 3 W at 2.53 Å (of which 1 W is now 2.94 Å away), and lies 0.5 Å off the site.", "The remaining notes are on the crystal's structure and ground state.", "The crystal's relaxation moved far from the starting structure."]}, "run_times": {"this_property": ["Our DFT code, r²SCAN single point, 2 runs (6 atoms): 7 s (72 k-points) and 13 s (320 k-points) on 4 vCPUs (AMD EPYC).", "Our DFT code, r²SCAN single point with band energies, 3 runs (6 atoms): from 6 s (180 k-points, bands at 4 k-points) to 18 s (72 k-points, bands at 165 k-points) on 4 vCPUs (AMD EPYC), summing to 33 s.", "Our DFT code, HSE06 single point with band energies (6 atoms, 144 k-points, bands at 3 k-points): 67 s on 16 vCPUs (AMD EPYC).", "Our DFT code, r²SCAN DFPT Γ-point phonons, permittivity and Born charges with their ground state (6 atoms, 140 k-points, further k-points of its own for the field's response): 30 s on 16 vCPUs (AMD EPYC).", "pydefect, finite-size charge corrections, 13 runs: 1 to 3 s each on 4 vCPUs, summing to 33 s.", "Our DFT code, HSE06 single point of the perfect supercell for the step to the valence-band top (48 atoms, 1 k-point): 14 s on 16 vCPUs (Intel Xeon).", "Our DFT code, HSE06 single point with band edges for the step to the valence-band top (6 atoms, 192 k-points): 16 s on 16 vCPUs (Intel Xeon).", "Its runs, timed or not, include those on the perfect crystal, and the semilocal search for the defect's structures."]}}